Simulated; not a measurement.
{"formula": "CdGeAsP", "space_group": "Cc", "property": "point defect", "of": {"defect": "Ni on Ge's site"}, "method": {"name": "r²SCAN supercell at one k-point, searched from several starting structures in PBEsol, corrected for its size, and set against HSE06's band edges", "program": "VASP 6.6.1, with our DFT code for the band edges and the permittivity, and pydefect 0.10.1 for the correction", "known_error": "Twenty-nine levels of Ti to Cu, nearly all in tetrahedral semiconductors, were 0.2 eV from measured ones on average, but both in gaps of over 3.5 eV were 0.8 too high; formation energies were 0.5 eV off for Schottky and Frenkel pairs, nearly all in halides, and a like calculation of neutral oxygen vacancies was 0.8 eV off."}, "notes": ["Charges from +4 to −4 were calculated, in a supercell of 48 atoms whose images lie 10.8 Å apart. There, at one mean-value k-point, away from Γ, VASP relaxed 42 defect structures with PBEsol, and then, with r²SCAN, the best at each charge that the defect held. A relaxation stops, often at its first step in the second functional, once it is predicted to gain under 4 meV more in the first or 8 meV in the second, and that gain is counted. One that runs out of steps may have up to 50 meV left. The size correction (after Kumagai and Oba) uses a static permittivity of 14.8 to 14.9 by axis.", "Only the nearest neighbours are listed, so longer bonds may be left out."], "caution": "Some of these results are doubtful; see the notes after them.", "structure": {"cell": {"a": 8.302, "b": 8.304, "c": 6.871, "beta": 126.49}, "sites": [["Cd", "4a", 0, 0.1343, 0], ["Ge", "4a", 0.0128, 0.3795, 0.5005], ["As", "4a", 0.1481, 0.1378, 0.7493], ["P", "4a", 0.1182, 0.3931, 0.2513]], "relaxed_in": "r²SCAN", "starting_structure": "a calculated one from the Open Quantum Materials Database"}, "values": {"host_band_gap_eV": 1.03, "stable_charges": [0, -1, -2], "transition_levels": [{"charges": "0/-1", "above_valence_band_eV": 0.09, "below_conduction_band_eV": 0.94}, {"charges": "-1/-2", "above_valence_band_eV": 0.79, "below_conduction_band_eV": 0.24}], "formation_energy_with_fermi_level_at_valence_band_top_eV": {"0": 2.35, "-1": 2.44, "-2": 3.23, "-3": 4.68}, "formation_energy_with_fermi_level_in_mid_gap_eV": 1.93, "growth_for_these_energies": {"favours_the_defect": "most", "chemical_potentials_from_elements_at_0_K_eV": {"Ni": -0.75, "Ge": 0.0}, "in_equilibrium_with": ["elemental Ge", "solid CdGeAs₂ from the Materials Project", "solid Cd₃As₂ from the Materials Project", "solid NiP₂ from the Materials Project"]}, "unpaired_electrons": {"0": 2, "-1": 3, "-2": 2}, "capture_of_a_carrier": {"charge_before": -2, "captures": "hole", "zero_phonon_line_eV": 0.79, "relaxation_energy_eV": 0.14, "mean_phonon_energy_meV": 22, "huang_rhys_factor": 6.3, "classical_barrier_to_nonradiative_capture_eV": 0.77, "emission_peak_if_radiative_eV": 0.65, "emission_width_at_300_K_eV": 0.2}}, "ground_state": {"method": "r²SCAN", "program": "our DFT code", "energy_above_hull_meV_per_atom": 3, "magnetic_order": "none"}, "notes_on_the_results": {"notes": ["Aligned by the mean electrostatic potential, HSE06's valence-band top lies 0.21 eV below r²SCAN's, and its conduction-band bottom 0.17 eV above r²SCAN's, whose gap is 0.65 eV with the supercell's settings. Unless it is said below, a deep level stays put while those edges move, so its depth changes by that edge's shift.", "At a charge of 0 the hole has a wide orbital made of the band's own states, so that hole's energy is counted from the valence-band top, and moves with it from r²SCAN to HSE06.", "At a charge of −2, with two unpaired electrons and 70% of the atoms' spin on one Ni, it has 2 P at 2.23 Å and 2 As at 2.34 Å, where Ge had 2 P at 2.35 Å and 2 As at 2.44 Å. At a charge of −1, with three unpaired electrons and 56% of the atoms' spin on one Ni, it has 2 P at 2.21 Å and 2 As at 2.33 Å, where Ge had 2 P at 2.35 Å and 2 As at 2.44 Å. At a charge of 0, with two unpaired electrons and 59% of the atoms' spin on one Ni, it has 2 P at 2.19 Å and 2 As at 2.31 Å, where Ge had 2 P at 2.35 Å and 2 As at 2.44 Å.", "These energies put the crystal 3 meV per atom above its competing phases of other formulas, which is within the functional's error, so it is taken as level with them, which narrows the chemical potentials' range or fixes them.", "At a charge of −2 the defect can capture a hole from the valence-band top, which frees 0.79 eV. The atoms then move, by 2.7 amu^½ Å in mass-weighted distance, and give 0.14 eV to phonons, so the emission peaks at 0.65 eV. By the forces that set off that motion, the phonons' mean energy is 22 meV, and so the Huang–Rhys factor is 6.3. That makes the band 0.13 eV wide at half its height in the cold, and 0.20 eV at 300 K. The two states' parabolas cross 0.77 eV up, which is the classical barrier to capture without light. Any error in HSE06's gap passes into these energies. Stiff modes rule the phonons' mean energy, so the Huang–Rhys factor is a lower bound. This isn't the light of a transition within Ni's own d or f shells, which wasn't calculated. In our tests in GaN, this method's emission peaks were 0.15 to 0.9 eV too low.", "Where Ni has a partly filled d or f shell, its levels are less sure, since r²SCAN misplaces such a shell. That near the conduction-band bottom, and at so high a charge, (−1/−2) may not lie in the gap at all, given the error of the correction for the cell's size.", "These numbers aren't settled, and are only for information. With the Fermi level at the valence-band top, the formation energy came out at 4.90 eV at a charge of +4, 3.69 eV at +3 and 2.88 eV at +2.", "With the Fermi level at the valence-band top, the formation energy is 2.75 eV at a charge of +1 and 6.48 eV at −4. By these runs those charges are never stable, and in a larger cell the defect may not keep them.", "The remaining notes are on the crystal's structure and ground state.", "At its size, the gap in r²SCAN is typically 20 to 40% too narrow, by our tests, and can be under half the real one."]}, "run_times": {"this_property": ["Our DFT code, r²SCAN single point (8 atoms, 60 k-points): 8 s on 4 vCPUs (AMD EPYC).", "Our DFT code, HSE06 single point with band energies (8 atoms, 75 k-points, bands at 3 k-points): 78 s on 16 vCPUs (AMD EPYC).", "Our DFT code, r²SCAN single point with band energies (8 atoms, 5×5×5 k-mesh, bands at 4 k-points): 14 s on 4 vCPUs (AMD EPYC).", "Our DFT code, r²SCAN DFPT Γ-point phonons, permittivity and Born charges with their ground state (8 atoms, 200 k-points, further k-points of its own for the field's response): 4.7 min on 16 vCPUs (AMD EPYC).", "pydefect, finite-size charge corrections, 52 runs: 2 to 3 s each on 4 vCPUs, summing to 1.9 min.", "Its runs, timed or not, include those on the perfect crystal, and any on an element, but not those behind its hull of competing phases."]}}